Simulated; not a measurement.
{"formula": "Cs4Rb3AgF8", "space_group": "C2/m", "property": "refractive index and optical absorption", "method": {"name": "r²SCAN by independent particles, moved to HSE06's gap, without excitons, local fields, phonons or spin–orbit coupling", "program": "dft", "known_error": "In our tests on 54 crystals with direct gaps over 1.2 eV, it missed the refractive index measured below the gap by 3% on average, while Abbe numbers were about a quarter too high, and absorption near the edge was often only half the measured."}, "notes": ["The onsets rest on HSE06's gap, which is too narrow in such halides, and leave out excitons, which lower a real edge and so take back part of that error. In our tests on five, that gap lay from 1.5 eV under the measured edge of absorption to 0.3 above it.", "The remaining notes are on the crystal's structure and ground state.", "r²SCAN puts Cu's and Ag's filled d levels too high, so such a compound's gap is typically 1 to 2 eV too narrow, and can close."], "values": {"refractive_index_at_long_wavelengths": 1.52, "electronic_permittivity": 2.3, "refractive_index_at_589_nm": 1.53, "birefringence_at_long_wavelengths": 0.003, "birefringence_at_589_nm": 0.003, "abbe_number": 73, "onset_of_direct_absorption_at_1_per_μm_eV": 6.85, "onset_above_band_gap_eV": 1.72, "onset_of_direct_absorption_at_10_per_μm_eV": 7.33, "direct_absorption_at_589_nm_per_μm": 0, "efficiency_of_an_ideal_solar_cell_0.5_μm_thick_by_direct_absorption_percent": 0.0}, "structure": {"cell": {"a": 14.088, "b": 8.043, "c": 8.063, "beta": 124.55}, "sites": [["Cs", "2a", 0, 0, 0], ["Cs", "2b", 0, 0.5, 0], ["Cs", "4f", 0.25, 0.25, 0.5], ["Rb", "2c", 0, 0, 0.5], ["Rb", "4e", 0.25, 0.25, 0], ["Ag", "2d", 0, 0.5, 0.5], ["F", "4i", 0.2471, 0, 0.2349], ["F", "4i", 0.2436, 0, 0.7561], ["F", "8j", 0.0056, 0.2714, 0.7231]], "relaxed_in": "r²SCAN", "starting_structure": "a calculated one from the Alexandria database"}, "ground_state": {"method": "r²SCAN", "program": "dft", "energy_above_hull_meV_per_atom": 48, "magnetic_order": "none"}, "notes_on_the_results": {"notes": ["Every transition is moved up by 1.43 eV, which makes the least direct gap 5.22 eV, as in HSE06. The band gap in HSE06 is 5.12 eV, and without phonons nothing is absorbed between the two. The calculated cell is nearly 4 copies of a smaller one, whose bands it folds together, so the least direct gap here may be an indirect gap of that smaller cell.", "The transition across r²SCAN's least direct gap, at Γ in this cell's folded zone, is forbidden or nearly so: its Kane energy 2|p|²/m is under 0.01 eV. The first transition at that point whose mean Kane energy is 1 eV or more lies 1.65 eV higher.", "Direct absorption that is under 1 per μm, but can still matter in a thick piece, begins at the least direct gap of 5.22 eV.", "Some polarisation reaches 1 per μm at 6.80 eV, and at 6.89 eV all of them do, a spread of 0.09 eV. The first polarisation lies at 4° from c and the last at 46° from a, 82° apart.", "Up to 12 eV, the mean ε₂, smoothed by 0.1 eV, has peaks of 0.95 at 7.8 eV and 1.4 at 10.5 eV."]}, "run_times": {"this_property": ["HSE06 single point with band energies (16 atoms, 16 k-points, bands at 4 k-points): 13 s on 16 vCPUs (Intel Xeon).", "r²SCAN single point with independent-particle optics (16 atoms, 48 k-points, 139 bands, k·p interpolation between the k-points): 84 s on 4 vCPUs (Intel Xeon).", "r²SCAN single point with independent-particle optics (16 atoms, 48 k-points, 1 k-point for the optics, 36 empty bands): 38 s on 4 vCPUs (Intel Xeon).", "Together these used 12 vCPU-minutes."]}}